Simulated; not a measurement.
{"formula": "Sb2F7", "space_group": "P2_1/m", "property": "Seebeck coefficient against doping and temperature", "of": {"carriers": "holes"}, "method": {"name": "Boltzmann equation at a constant relaxation time, on r²SCAN's bands with spin–orbit coupling and without rVV10", "program": "The DFT code and BoltzTraP2 26.3.1", "known_error": "In our only tests with gaps over 1 eV in r²SCAN, on three oxides and TiCoSb, whose gaps reach 2.2 eV, it fell short of all 14 measured coefficients, typically by a third. Our checks add no k-points between the lines that a note describes, so a value can occasionally be off by several times what they show, above all where many bands cross near an edge, as in a supercell."}, "notes": ["Each mass is that of one parabolic band with as many holes and the same conductivity or Seebeck coefficient.", "The values without an axis are for grains of all orientations side by side. In so low a symmetry the axes are the conductivity's principal ones, which are found anew at each doping and temperature.", "While one sign of carrier conducts, the coefficient depends on how the relaxation time changes with energy, and not on its length. The second set of values has scattering in proportion to the density of states, which in doped crystals missed measurements by more, nearly always falling short, and sometimes had the wrong sign.", "Doping only moves the Fermi level in the static crystal's bands, which is crude at 10²¹ per cm³. Phonon drag and polarons are left out, and whether the crystal can be so doped or so heated isn't calculated.", "The remaining notes are on the crystal's structure and ground state.", "The gap of a halide in r²SCAN+rVV10 is typically 25 to 35% too narrow, by our tests."], "caution": "Some of these results are doubtful; see the notes after them.", "structure": {"cell": {"a": 4.664, "b": 10.726, "c": 10.687, "beta": 95.44}, "sites": [["Sb", "2e", 0.0788, 0.25, 0.4776], ["Sb", "2e", 0.6478, 0.25, 0.0795], ["Sb", "4f", 0.3055, 0.5608, 0.2274], ["F", "2e", 0.3424, 0.25, 0.624], ["F", "2e", 0.3667, 0.25, 0.935], ["F", "2e", 0.8087, 0.25, 0.3344], ["F", "2e", 0.8511, 0.25, 0.7868], ["F", "4f", 0.0905, 0.0091, 0.7829], ["F", "4f", 0.1367, 0.6246, 0.4476], ["F", "4f", 0.2434, 0.5803, 0.0414], ["F", "4f", 0.2955, 0.1241, 0.4062], ["F", "4f", 0.367, 0.129, 0.1512]], "relaxed_in": "r²SCAN+rVV10", "starting_structure": "a calculated one from the Materials Project"}, "values": {"net_doping_per_cm3": [1e+18, 1e+19, 1e+20, 1e+21], "seebeck_coefficient_microvolt_per_K": {"300 K": [618, 420, 227, 74], "600 K": [714, 516, 320, 143], "900 K": [773, 574, 377, 190]}, "seebeck_coefficient_with_scattering_by_density_of_states_microvolt_per_K": {"300 K": [568, 371, 178, 8], "600 K": [652, 454, 258, 80], "900 K": [719, 520, 324, 145]}, "seebeck_coefficient_by_axis_microvolt_per_K": {"best conducting": {"300 K": [618, 420, 228, 81], "600 K": [718, 520, 324, 147], "900 K": [776, 578, 380, 193]}, "second": {"300 K": [629, 431, 235, null], "600 K": [null, null, null, null], "900 K": [null, null, null, null]}, "third": {"300 K": [605, 407, 213, 53], "600 K": [685, 487, 290, 105], "900 K": [730, 532, 334, 140]}}, "conductivity_over_relaxation_time_1e18_per_ohm_m_s": {"300 K": [0.011, 0.11, 1.0, 7.5], "600 K": [0.0074, 0.073, 0.72, 5.7], "900 K": [0.0054, 0.054, 0.53, 4.6]}, "conductivity_over_relaxation_time_by_axis_1e18_per_ohm_m_s": {"best conducting": {"300 K": [0.019, 0.19, 1.8, 14], "600 K": [0.013, 0.13, 1.3, 11], "900 K": [0.01, 0.1, 0.98, 8.6]}, "second": {"300 K": [0.0069, 0.069, 0.69, null], "600 K": [null, null, null, null], "900 K": [null, null, null, null]}, "third": {"300 K": [0.0061, 0.06, 0.58, 3.5], "600 K": [0.0036, 0.036, 0.34, 2.4], "900 K": [0.0022, 0.022, 0.21, 1.7]}}, "fermi_level_below_the_valence_band_top_eV": {"300 K": [-0.12, -0.06, 0.0, 0.11], "600 K": [-0.31, -0.2, -0.07, 0.07], "900 K": [-0.53, -0.35, -0.17, 0.02]}, "conductivity_mass_in_electron_masses": {"300 K": [2.6, 2.6, 2.7, 3.8], "600 K": [3.8, 3.8, 3.9, 5.0], "900 K": [5.2, 5.2, 5.3, 6.2]}, "seebeck_mass_in_electron_masses": {"300 K": [2.6, 2.6, 2.6, 2.6], "600 K": [2.8, 2.8, 2.8, 2.9], "900 K": [2.9, 2.9, 2.9, 2.9]}, "highest_power_factor_over_relaxation_time_1e10_W_per_m_K2_s": {"300 K": 6.0, "600 K": 12, "900 K": 17}, "doping_at_that_power_factor_per_cm3": {"300 K": 2e+20, "600 K": 7e+20, "900 K": 1e+21}, "seebeck_coefficient_at_that_power_factor_microvolt_per_K": {"300 K": 159, "600 K": 169, "900 K": 190}, "gap_of_these_bands_eV": 4.5}, "ground_state": {"method": "r²SCAN+rVV10", "program": "dft", "energy_above_hull_meV_per_atom": 0, "magnetic_order": "none"}, "notes_on_the_results": {"notes": ["The bands have a gap of 4.50 eV, against a gap of 4.49 eV without spin–orbit coupling.", "Within 0.3 eV of their top, the valence bands have maxima at the zone-boundary point k = (0.5, 0, 0) (one valley), at the zone-boundary point k = (0.5, 0, 0) (one valley, 0.10 eV lower), at the zone-boundary point k = (0.5, 0, −0.5) (one valley, 0.11 eV lower), at a point near k = (0.51, 0, −0.31) (2 valleys, 0.14 eV lower) and further off at other points. Here k is in the reciprocal axes of the conventional cell. Valleys with a barrier of under 15 meV between them count as one. Where two bands cross, the interpolation can make the crossing look like a valley.", "The sums count the calculated bands' states within 1.2 eV of the band edges, with BoltzTraP2's limit on the Fermi function's argument (fd._FD_XMAX) set to 60. For the second set, our script finds the mean squared velocity at each energy in bins of 0.005 meV, on up to eight randomly shifted k-meshes.", "BoltzTraP2 interpolated the bands from 350 k-points that symmetry leaves distinct, and misses further points near the edges by about 1 meV. The crystal's lattice planes lie up to 10.7 Å apart, so each k-point near a band edge was put on a line of 12 across the zone, at right angles to those planes. As a check, the sums were repeated with lines of half as many, and with a Fourier series that is smoother from one line to the next, each time with other random shifts. That changes the given tables of Seebeck coefficients and conductivities by 4% or less, with a coefficient's size taken as at least 86 μV/K and at most 500. Any that it changes by over 5%, or doesn't give, is null, as is an axis's coefficient wherever its conductivity is. So is any mass or power factor that rests on one, or itself changes by over 10%, or whose best doping isn't settled.", "The highest power factor is sought among the dopings of 10¹⁷ to 10²¹ per cm³ that give the coefficient the carriers' own sign, and leave the Fermi level within 0.5 eV of the gap. At 900 K it is still rising at one of those limits."]}, "run_times": {"this_property": ["r²SCAN single point, 2 runs (36 atoms): 13 s (20 k-points) and 61 s (72 k-points) on 4 vCPUs.", "r²SCAN single point with band energies (36 atoms, 20 k-points, bands at 75 k-points): 3 s on one H100 GPU.", "r²SCAN single point with band energies (36 atoms, 20 k-points, bands at 10 k-points): 31 s on 4 vCPUs (Intel Xeon 6975P-C).", "r²SCAN+SOC single point with band energies, 3 runs (36 atoms, 20 k-points): from 34 s (bands at 26 k-points) to 2.2 min (bands at 78 k-points) on 16 vCPUs (Intel Xeon), summing to 5.0 min.", "r²SCAN+SOC single point with band energies, 2 runs (36 atoms, 20 k-points): 1.8 min (bands at 105 k-points) and 2.4 min (bands at 104 k-points) on 16 vCPUs (Intel Xeon).", "BoltzTraP2, band interpolation and Boltzmann transport, 3 runs (36 atoms, 10 bands): from 11 s to 13 s (both of those: 350 irreducible k-points) on 4 vCPUs (AMD EPYC), summing to 36 s.", "BoltzTraP2, band interpolation and search for valleys (36 atoms, 10 bands, 147 irreducible k-points): 2 s on 4 vCPUs (Intel Xeon).", "Together these used 2.6 vCPU-hours and 3 s of an H100."]}}